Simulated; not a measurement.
{"formula": "Zr2TiAg2", "space_group": "Cmmm", "property": "Bader charges", "method": {"name": "r²SCAN, with Bader's analysis of the density", "program": "our DFT code", "known_error": "In our tests on over 100 crystals, our DFT code's and VASP's mean charges of an element differed by 0.01 e in the median, and by about 0.3 e at most, in perchlorates, where our DFT code's match a calculation with all the electrons."}, "notes": ["A Bader charge is not an oxidation state: in a salt it's usually smaller, and in an alloy it also counts how the atoms share the space.", "Our own script averages the atoms' charges, and gives any maximum of the density on a bond between two like atoms of a non-metal or metalloid to those atoms.", "Electrons between the atoms, as in an electride, count as an atom's unless the density has a maximum there."], "structure": {"cell": {"a": 3.057, "b": 21.749, "c": 3.033}, "sites": [["Zr", "4i", 0, 0.096, 0], ["Ti", "2c", 0.5, 0, 0.5], ["Ag", "4j", 0, 0.304, 0.5]], "relaxed_in": "r²SCAN", "starting_structure": "a calculated one from the Alexandria database"}, "values": {"mean_charges_e": {"Zr": 0.28, "Ti": 0.43, "Ag": -0.5}, "mean_basin_volumes_Å3": {"Zr": 20.4, "Ti": 15.5, "Ag": 22.3}}, "ground_state": {"method": "r²SCAN", "program": "our DFT code", "energy_above_hull_meV_per_atom": 107, "magnetic_order": "none"}, "run_times": {"this_property": ["Our DFT code, r²SCAN single point with Bader charges (5 atoms, 896 k-points): 24 s on 4 vCPUs (AMD EPYC)."]}}